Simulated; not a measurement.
{"formula": "TaRh2", "space_group": "Cmmm", "property": "relaxed structure and formation energy", "method": {"name": "r²SCAN", "program": "dft", "known_error": "On alloys and other crystals with few anions or none in our tests, it missed measured formation enthalpies by 0.05 eV per atom and volumes by 1.5% on average. Its competing phases and elements may have used any of our builds. Put on one zero, their energies agreed within 0.13 meV per atom in nine of ten, but about one magnetic run in fifty ended in another state."}, "notes": ["A learned potential took the relaxation's first steps, and DFT finished it. No distortion of lower symmetry was looked for, except any that an order of spins or orbitals brings, so the crystal may be unstable against one.", "The values with spin–orbit coupling rest on a further run, with no atom moved. All the others leave it out.", "The hull is built from a list of measured and predicted phases of these elements, in the same method. Most of those were relaxed by a learned potential and then loosely by DFT, which in a few left the potential's cell as it was.", "In our tests the cohesive energies of 22 transition metals missed by 0.4 eV per atom on average, and a compound carries its elements' errors in proportion.", "The states at the Fermi level are averaged over about 0.1 eV.", "A label such as Rh1 counts that element's sites, in the structure's order.", "The formation energy is relative to bcc Ta and fcc Rh."], "values": {"formation_energy_eV_per_atom": -0.637, "energy_above_hull_meV_per_atom": 0, "cohesive_energy_eV_per_atom": 6.92, "band_gap_eV": 0.0, "states_at_fermi_level_per_eV_per_atom": 0.4, "unenhanced_sommerfeld_coefficient_mJ_per_K2_per_mol_of_atoms": 0.95, "density_g_per_cm3": 14.38, "volume_Å3_per_atom": 14.89, "magnetic_order": "none", "formation_energy_with_spin_orbit_eV_per_atom": -0.64, "band_gap_with_spin_orbit_eV": 0.0, "states_at_fermi_level_with_spin_orbit_per_eV_per_atom": 0.4, "dimensions_of_bonding": 3, "is_polar": false, "nearest_neighbours_Å": {"Ta–Rh": 2.65}, "neighbours": {"Ta": "10 Rh at 2.65 to 2.87 Å and 2 Ta at 3.02 Å [cuboctahedron]", "Rh1": "4 Ta at 2.69 Å and 8 Rh (4 at 2.73 and 4 at 2.76 Å) [cuboctahedron]", "Rh2": "4 Ta at 2.65 Å and 8 Rh (4 at 2.73 and 4 at 2.80 Å) [cuboctahedron]", "Rh3": "6 Ta (4 at 2.73 and 2 at 2.87 Å) and 6 Rh (2 at 2.76, 2 at 2.79 and 2 at 2.80 Å) [cuboctahedron]"}, "lowest_mixture_of_other_formulas": [{"formula": "TaRh3", "space_group": "Pm-3m", "share_of_atoms": 0.833, "formation_energy_eV_per_atom": -0.649, "structure_is_from": "the Materials Project"}, {"formula": "Ta3Rh", "space_group": "Pm-3n", "share_of_atoms": 0.167, "formation_energy_eV_per_atom": -0.364, "structure_is_by_analogy": true}], "energy_above_that_mixture_meV_per_atom": -36}, "structure": {"cell": {"a": 3.907, "b": 11.998, "c": 3.811}, "sites": [["Ta", "4i", 0, 0.3459, 0], ["Rh", "2a", 0, 0, 0], ["Rh", "2c", 0.5, 0, 0.5], ["Rh", "4j", 0, 0.1669, 0.5]], "relaxed_in": "r²SCAN", "before_relaxation": {"source": "a calculated one from the Open Quantum Materials Database", "space_group": "Cmmm", "cell": {"a": 3.936, "b": 12.057, "c": 3.836}, "sites": [["Ta", "4i", 0, 0.3455, 0], ["Rh", "2a", 0, 0, 0], ["Rh", "2c", 0.5, 0, 0.5], ["Rh", "4j", 0, 0.1671, 0.5]]}}, "notes_on_the_results": {"notes": ["Another structure of this formula, one from our own calculations in space group I4_1/amd, lies 4 meV per atom above the crystal, which counts as a tie, and has nearly the same volume.", "Another structure of this formula, one from the Materials Project in space group Pnma, lies 19 meV per atom above the crystal.", "No lower state came from starting with parallel spins."]}, "run_times": {"relaxation_and_ground_state": ["The learned potential PET-MAD, first guess at the structure, which DFT may not use (6 atoms): 19 s on 4 vCPUs (AMD EPYC).", "r²SCAN single point, 5 runs (6 atoms): from 7 s (120 k-points, spin-polarised) to 18 s (405 k-points, spin-polarised, light settings) on 4 vCPUs (Intel Xeon), summing to 59 s.", "r²SCAN relaxation (6 atoms, 400 k-points, 5 steps): 14 s on 4 vCPUs (Intel Xeon).", "r²SCAN single point with band energies (6 atoms, 480 k-points, bands at 375 k-points): 8 s on 16 vCPUs (Intel Xeon).", "r²SCAN single point with density of states (6 atoms, 256 k-points, 2,048-point k-mesh for the density of states): 28 s on 4 vCPUs (Intel Xeon).", "r²SCAN+SOC single point with density of states (6 atoms, 256 k-points, 2,048-point k-mesh for the density of states): 29 s on 16 vCPUs (Intel Xeon).", "Together these used 18 vCPU-minutes."]}}